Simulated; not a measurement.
{"formula": "Mn2Co2Ni2InAl", "space_group": "P-4m2", "property": "relaxed structure and formation energy", "method": {"name": "r²SCAN", "program": "dft", "known_error": "On magnetic metals in our tests, it missed measured formation enthalpies by 0.08 eV per atom and volumes by 2% on average. Its competing phases and elements may have used any of our builds. Put on one zero, their energies agreed within 0.13 meV per atom in nine of ten, but about one magnetic run in fifty ended in another state."}, "notes": ["A learned potential took the relaxation's first steps, and DFT finished it. No distortion of lower symmetry was looked for, except any that an order of spins or orbitals brings, so the crystal may be unstable against one.", "The hull is built from a list of measured and predicted phases of these elements, in the same method. Most of those were relaxed by a learned potential and then loosely by DFT, which in a few left the potential's cell as it was.", "In our tests the cohesive energies of 22 transition metals missed by 0.4 eV per atom on average, and a compound carries its elements' errors in proportion.", "The states at the Fermi level are averaged over about 0.1 eV.", "A label such as Mn1 counts that element's sites, in the structure's order.", "Our list of phases has no other structure of this formula, so none was compared.", "r²SCAN puts the magnetic metals Cr, Fe and Co too low in energy beside many of their compounds, so one that has been made can seem unstable, most of all where that element is among its competing phases. In our tests, the formation energies of CoSb, Co₂P, Zr₂Co, HfCo₂, FeGe, FeSi and Cr₃Si lay about 0.1 to 0.2 eV per atom above measured ones, but those of Pt's alloys with Cr or Fe (CrPt₃, FePt, FePt₃ and Fe₃Pt) lay about as far below.", "r²SCAN can give a metal moments that are too large, or that the real one lacks, and can choose the wrong order."], "values": {"formation_energy_eV_per_atom": -0.317, "energy_above_hull_meV_per_atom": 42, "cohesive_energy_eV_per_atom": 4.22, "band_gap_eV": 0.0, "states_at_fermi_level_per_eV_per_atom": 0.27, "unenhanced_sommerfeld_coefficient_mJ_per_K2_per_mol_of_atoms": 0.64, "density_g_per_cm3": 7.99, "volume_Å3_per_atom": 12.65, "magnetic_order": "ferromagnetic", "kind_of_order_is_decided_in_this_method": true, "net_moment_μB_per_formula_unit": 10.13, "dimensions_of_bonding": 3, "is_polar": false, "nearest_neighbours_Å": {"Mn–Co": 2.49, "Mn–Ni": 2.49, "Ni–Al": 2.49, "Co–In": 2.6}, "neighbours": {"Mn1": "4 Co at 2.60 Å, 4 Ni at 2.60 Å, 4 In at 2.92 Å and 2 Al at 2.96 Å", "Mn2": "4 Ni at 2.49 Å, 4 Co at 2.49 Å, 4 Al at 2.92 Å and 2 In at 2.96 Å", "Co": "4 Mn (2 at 2.49 and 2 at 2.60 Å), 2 Al at 2.49 Å, 2 In at 2.60 Å and 5 Ni (1 at 2.77 and 4 at 2.92 Å)", "Ni": "4 Mn (2 at 2.49 and 2 at 2.60 Å), 2 Al at 2.49 Å, 2 In at 2.60 Å and 5 Co (1 at 2.77 and 4 at 2.92 Å)", "In": "4 Co at 2.60 Å, 4 Ni at 2.60 Å and 6 Mn (4 at 2.92 and 2 at 2.96 Å)", "Al": "4 Ni at 2.49 Å, 4 Co at 2.49 Å and 6 Mn (4 at 2.92 and 2 at 2.96 Å)"}, "lowest_mixture_of_other_formulas": [{"formula": "MnCoNiAl", "space_group": "F-43m", "share_of_atoms": 0.5, "formation_energy_eV_per_atom": -0.499, "structure_is_from": "OQMD"}, {"formula": "Ni2In3", "space_group": "P-3m1", "share_of_atoms": 0.208, "formation_energy_eV_per_atom": -0.223, "structure_is_from": "the Materials Project"}, {"formula": "MnCo2", "space_group": "Cmmm", "share_of_atoms": 0.142, "formation_energy_eV_per_atom": -0.151, "structure_is_from": "our own calculations"}, {"formula": "Mn8Co3Ni5", "space_group": "Pm-3m", "share_of_atoms": 0.133, "formation_energy_eV_per_atom": -0.282, "structure_is_from": "our own calculations"}, {"formula": "Mn2Co", "space_group": "I4/mmm", "share_of_atoms": 0.017, "formation_energy_eV_per_atom": -0.227, "structure_is_from": "our own calculations"}], "energy_above_that_mixture_meV_per_atom": 42}, "structure": {"cell": {"a": 4.134, "c": 5.922}, "sites": [["Mn", "1a", 0, 0, 0], ["Mn", "1c", 0.5, 0.5, 0.5], ["Co", "2g", 0, 0.5, 0.2657], ["Ni", "2g", 0, 0.5, 0.7335], ["In", "1b", 0.5, 0.5, 0], ["Al", "1d", 0, 0, 0.5]], "relaxed_in": "r²SCAN", "before_relaxation": {"source": "a calculated one from the Open Quantum Materials Database", "space_group": "P-4m2", "cell": {"a": 4.143, "c": 5.917}, "sites": [["Mn", "1a", 0, 0, 0], ["Mn", "1c", 0.5, 0.5, 0.5], ["Co", "2g", 0, 0.5, 0.2667], ["Ni", "2g", 0, 0.5, 0.7336], ["In", "1b", 0.5, 0.5, 0], ["Al", "1d", 0, 0, 0.5]]}}, "notes_on_the_results": {"notes": ["The formation energy is relative to antiferromagnetic δ-Mn (lower in r²SCAN than its usual form), ferromagnetic fcc Co (lower in r²SCAN than its usual form), ferromagnetic fcc Ni, tetragonal In and fcc Al."]}, "run_times": {"relaxation_and_ground_state": ["The learned potential PET-OMat, first guess at the structure, which DFT may not use (8 atoms): 7 s on 4 vCPUs (Intel Xeon).", "r²SCAN single point, 9 runs (8 atoms, spin-polarised): from 12 s (96 k-points) to 36 s (864 k-points) on 4 vCPUs (AMD EPYC), summing to 3.1 min.", "r²SCAN single point, 8 runs (16 atoms, spin-polarised): from 16 s (250 k-points, light settings) to 41 s (420 k-points) on 16 vCPUs (AMD EPYC), summing to 3.0 min.", "r²SCAN relaxation, 3 runs (spin-polarised, 6 steps): from 14 s (8 atoms, 392 k-points) to 41 s (16 atoms, 225 k-points) on 16 vCPUs (AMD EPYC), summing to 71 s.", "r²SCAN single point with band energies (8 atoms, 864 k-points, bands at 207 k-points, spin-polarised): 24 s on 16 vCPUs (AMD EPYC).", "r²SCAN single point with band energies (8 atoms, 864 k-points, bands at 3 k-points, spin-polarised): 38 s on 4 vCPUs (AMD EPYC).", "Together these used 89 vCPU-minutes."]}}